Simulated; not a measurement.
{"formula": "KB3H8", "space_group": "P2_1/m", "property": "elastic stiffness", "method": {"name": "r²SCAN, from the stresses under strains of about 1% with the atoms relaxed, at 0 K", "program": "dft", "known_error": "In our tests of r²SCAN on semiconductors and insulators without moments, the bulk modulus was typically 6% from the measured one (167 crystals), and the shear modulus 4%, mostly too high (57)."}, "notes": ["The constants are the independent ones, in Voigt's notation, with x along a and y in the plane of a and b.", "The first three moduli are a polycrystal's, as Hill's means of Reuss's and Voigt's bounds, and they give the sound speeds and the Debye temperature. The hydrostatic bulk modulus is a single crystal's, in the limit of zero pressure. The minimum conductivity is Cahill's estimate of what vibrations alone would carry in the same solid fully disordered, at high temperature, and isn't the crystal's.", "An elastically stable crystal can still have unstable vibrations.", "The remaining notes are on the crystal's structure and ground state.", "The gap in r²SCAN is typically 20 to 30% too narrow, by our tests."], "caution": "Some of these results are doubtful; see the notes after them.", "values": {"bulk_modulus_GPa": 11.8, "shear_modulus_GPa": 6.2, "young_modulus_GPa": 15.9, "poisson_ratio": 0.28, "elastically_stable": true, "elastic_constants_GPa": {"C11": 18.4, "C12": 6.4, "C13": 10.9, "C22": 31.2, "C23": 5.6, "C33": 18.8, "C44": 6.0, "C55": 8.5, "C66": 6.3, "C15": -1.7, "C25": 0.1, "C35": -6.8, "C46": -1.5}, "density_g_per_cm3": 1.12, "hydrostatic_bulk_modulus_GPa": 11.0, "bulk_modulus_bounds_GPa": [11.0, 12.7], "shear_modulus_bounds_GPa": [5.2, 7.2], "universal_anisotropy_index": 2.0, "bulk_over_shear_modulus": 1.9, "young_moduli_along_x_y_z_GPa": [11.1, 28.3, 8.1], "linear_compressibilities_along_x_y_z_per_TPa": [21.6, 18.2, 51.7], "longitudinal_sound_speed_km_per_s": 4.24, "transverse_sound_speed_km_per_s": 2.35, "mean_sound_speed_km_per_s": 2.62, "debye_temperature_K": 365, "minimum_lattice_thermal_conductivity_W_per_m_K": 1.1}, "structure": {"cell": {"a": 5.204, "b": 8.036, "c": 5.648, "beta": 93.39}, "sites": [["K", "2e", 0.2301, 0.25, 0.3969], ["B", "2e", 0.6265, 0.25, 0.948], ["B", "4f", 0.2097, 0.6383, 0.2683], ["H", "2e", 0.3948, 0.25, 0.9264], ["H", "2e", 0.7154, 0.25, 0.1496], ["H", "4f", -0.0051, 0.5845, 0.2305], ["H", "4f", 0.329, 0.5741, 0.1034], ["H", "4f", 0.3224, 0.5874, 0.4464]], "relaxed_in": "r²SCAN", "starting_structure": "a measured one from the Crystallography Open Database"}, "ground_state": {"method": "r²SCAN", "program": "dft", "energy_above_hull_meV_per_atom": 55, "magnetic_order": "none"}, "notes_on_the_results": {"notes": ["The crystal is so anisotropic that its polycrystal's shear modulus, and what follows from that, is only a rough guide."]}, "run_times": {"this_property": ["r²SCAN relaxation in a fixed cell for the elastic constants, 9 runs (24 atoms, 84 k-points): from 8 s (1 step) to 15 s (6 steps) on 16 vCPUs (AMD EPYC), summing to 1.7 min."]}}